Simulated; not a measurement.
{"formula": "ErAu3Al7", "space_group": "R-3c", "property": "Bader charges", "method": {"name": "r²SCAN, with Bader's analysis of the density", "program": "our DFT code", "known_error": "In our tests on ten compounds of lanthanides with 4f in the core, our DFT code's charge on the lanthanide was 0.03 to 0.08 e higher than VASP's, and no other element's differed by more."}, "notes": ["Sites are numbered by element in the order of the structure's list, and are given only where an element's atoms differ by 0.05 e or more.", "A Bader charge is not an oxidation state: in a salt it's usually smaller, and in an alloy it also counts how the atoms share the space.", "Our own script averages the atoms' charges, and gives any maximum of the density on a bond between two like atoms of a non-metal or metalloid to those atoms.", "Electrons between the atoms, as in an electride, count as an atom's unless the density has a maximum there.", "The values leave out spin–orbit coupling.", "The remaining notes are on the crystal's structure and ground state.", "Er is calculated as trivalent, with its 4f electrons held in the core, so their moment and levels are left out. Its PAW file is pslibrary's, regenerated with an added f projector that was set by agreement with VASP.", "The ground state's values with spin–orbit coupling are our DFT code's without it, plus the changes that VASP finds in r²SCAN, since our DFT code can't add it with our PAW files that hold 4f electrons in the core."], "values": {"mean_charges_e": {"Er": 1.65, "Au": -3.75, "Al": 1.37}, "charges_of_unlike_sites_e": {"Al1": 1.29, "Al2": 1.38}, "mean_basin_volumes_Å3": {"Er": 16.3, "Au": 36.1, "Al": 10.0}}, "structure": {"cell": {"a": 8.032, "c": 20.919}, "sites": [["Er", "6b", 0, 0, 0], ["Au", "18e", 0.3258, 0, 0.25], ["Al", "6a", 0, 0, 0.25], ["Al", "36f", 0.0101, 0.2053, 0.1371]], "relaxed_in": "r²SCAN", "starting_structure": "a measured one from the Crystallography Open Database"}, "ground_state": {"method": "r²SCAN", "program": "our DFT code", "energy_above_hull_meV_per_atom": 0, "magnetic_order_without_4f_moments": "none"}, "run_times": {"this_property": ["Our DFT code, r²SCAN single point with Bader charges (22 atoms, 6×6×6 k-mesh): 21 s on 16 vCPUs (AMD EPYC)."]}}